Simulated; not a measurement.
{"formula": "Mg4Pd3Ga", "space_group": "P4/mmm", "property": "orbital make-up of the electronic states", "method": {"name": "r²SCAN, with Löwdin's projections of the states", "program": "our DFT code", "known_error": "In our tests on 61 crystals, our DFT code and VASP agreed within 0.05 eV on a centre and 1 point on a share nine times in ten, but another choice of orbitals often changes a share by 10 to 60% of itself, and typically moves a centre by 0.1 eV, or by 0.3 for an early metal's d and 0.7 for a metal's p."}, "notes": ["Our DFT code projects the states on free atoms' orbitals, made orthogonal by Löwdin's method, and our own script averages over energy, so counts and shares are approximate.", "A shell's centre is the mean energy of the middle 80% of its filled states, over all its element's atoms, and its marks are the means around their 10% and 90% points. Its count includes its share of the bonds, so a formally empty shell has one too.", "Energies are from the Fermi level, and states are counted down to −12 eV, or −17 for Ga 4s and Ga 4p. A shell may have gaps between its marks, so its centre is a mean and needn't be a level. Weight in a distant band can pull a mark far out, and the centre too.", "Densities of states are of both spins, and are converged to about 5%, except beside narrow peaks and in dips. Those at the Fermi level are averaged over about 0.1 eV, so beside a steep edge they take in its tail."], "caution": "Some of these results are doubtful; see the notes after them.", "structure": {"cell": {"a": 3.195, "c": 12.773}, "sites": [["Mg", "2g", 0, 0, 0.1212], ["Mg", "2g", 0, 0, 0.3621], ["Pd", "1c", 0.5, 0.5, 0], ["Pd", "2h", 0.5, 0.5, 0.2443], ["Ga", "1d", 0.5, 0.5, 0.5]], "relaxed_in": "r²SCAN", "starting_structure": "a calculated one from the Alexandria database"}, "values": {"filled_shells": {"Pd 4d": {"electrons_per_atom": 9.7, "centre_eV": -3.25, "lower_mark_eV": -4.4, "upper_mark_eV": -2.1}, "Ga 4s": {"electrons_per_atom": 1.6, "centre_eV": -6.03, "lower_mark_eV": -9.0, "upper_mark_eV": -1.6}, "Ga 4p": {"electrons_per_atom": 2.8, "centre_eV": -3.02, "lower_mark_eV": -6.9, "upper_mark_eV": -0.6}}, "states_at_the_fermi_level_per_eV_per_atom": 0.31, "mean_states_per_eV_per_atom_in_ranges_from_the_fermi_level": {"−1.5 to 0 eV": 0.29, "−0.3 to 0 eV": 0.33, "0 to 0.3 eV": 0.3, "0 to 1.5 eV": 0.29}, "shares_at_the_fermi_level_percent": {"Pd 4d": 19, "Ga 4p": 17, "Ga 4s": 4, "the rest": 59}, "states_at_the_fermi_level_per_eV_per_atom_of_its_element": {"Pd 4d": 0.16, "Ga 4s": 0.11, "Ga 4p": 0.43}}, "ground_state": {"method": "r²SCAN", "program": "our DFT code", "energy_above_hull_meV_per_atom": 44, "magnetic_order": "none"}, "notes_on_the_results": {"notes": ["Within 1.5 eV of the Fermi level the density of states, per eV and atom and averaged over about 0.1 eV, is highest (0.35) at the lower end of that range. Within 1.5 eV of the Fermi level it is lowest (0.25) at −0.55 eV.", "The rest of the states lies in shells that aren't named, such as most elements' outer s, or in no orbital, as between the atoms. At the Fermi level it is so large that the named shells are a poor description. Most metals' empty p shells aren't projected on, so their neighbours' counts and shares take in part of that weight."]}, "run_times": {"this_property": ["Our DFT code, r²SCAN single point with density of states (8 atoms, 363 k-points, 2,646-point k-mesh for the density of states): 15 s on 16 vCPUs (AMD EPYC)."]}}